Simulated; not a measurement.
{"formula": "ClO2", "space_group": "Pbca", "property": "refractive index and optical absorption", "method": {"name": "r²SCAN+rVV10 by independent particles, moved to HSE06's gap, without excitons, local fields, phonons or spin–orbit coupling", "program": "dft", "known_error": "In our tests on three crystals of molecules or rare-gas atoms the refractive index was 6 to 9% too high, partly because their relaxed cells are denser than the measured ones."}, "notes": ["Local fields, which are strong in a molecule or a molecular ion, would lower the index most along its bonds, and can halve the birefringence.", "The onsets rest on HSE06's gap, which is too narrow in such crystals, and leave out excitons, which lower a real edge and so take back much of that error, or reverse it. In our two tests, that gap lay 0.3 and 0.4 eV above the measured edge of absorption."], "caution": "The crystal's structure or ground state is in some doubt; see the notes after the results.", "values": {"refractive_index_at_long_wavelengths": 2.54, "electronic_permittivity": 6.43, "refractive_index_at_589_nm": 1.77, "refractive_index_at_589_nm_by_polarisation": {"along a": 1.38, "along b": 2.61, "along c": 0.94}, "birefringence_at_long_wavelengths": 1.285, "birefringence_at_589_nm": 1.662, "abbe_number": null, "onset_of_direct_absorption_at_1_per_μm_eV": 1.5, "onset_above_band_gap_eV": 0.04, "onset_of_direct_absorption_at_10_per_μm_eV": 1.64, "direct_absorption_at_589_nm_per_μm": 68, "efficiency_of_an_ideal_solar_cell_0.5_μm_thick_by_direct_absorption_percent": 28.6}, "structure": {"cell": {"a": 5.305, "b": 10.572, "c": 6.469}, "sites": [["Cl", "8c", 0.1728, 0.114, 0.008], ["O", "8c", 0.0774, 0.2103, 0.153], ["O", "8c", 0.2201, 0.5125, 0.601]], "relaxed_in": "r²SCAN+rVV10", "starting_structure": "a calculated one from the Materials Project"}, "ground_state": {"method": "r²SCAN+rVV10", "program": "dft", "energy_above_hull_meV_per_atom": 196, "magnetic_order": "none"}, "notes_on_the_results": {"notes": ["Every transition is moved up by 0.50 eV, which makes the least direct gap 1.46 eV, as in HSE06. That is also its band gap.", "The transition across r²SCAN+rVV10's least direct gap, at Γ, is weak: its Kane energy 2|p|²/m is 0.06 eV, as a mean over polarisations (0.00 along a, 0.00 along b and 0.19 along c). No transition at that point up to 3.0 eV higher has a mean Kane energy of 1 eV.", "Some polarisation reaches 1 per μm at 1.46 eV, and at 1.74 eV all of them do, a spread of 0.27 eV. By axis, it is first reached at 1.74 eV along a, 1.53 eV along b and 1.46 eV along c.", "Up to 8 eV, the mean ε₂, smoothed by 0.1 eV, has peaks of 22 at 1.9 eV and 2.8 at 5.0 eV.", "Light of 589 nm lies above the direct gap, so the index there is the real part of a complex one, which we haven't tested and which can change fast with the wavelength. The mean index doesn't rise from 656 nm to 486, where it is 4.64 and 0.40, so it has no Abbe number.", "Sunlight (AM1.5G) offers 30.4 mA/cm² above the band gap of 1.46 eV, of which a film 500 nm thick on a mirror, with no reflection at its front, absorbs 26.8. With only the radiative loss of a perfect absorber with that gap, a film's efficiency would be 28.6%.", "The remaining notes are on the crystal's structure and ground state.", "Learned potentials relaxed some other structures of this formula and put them higher, and DFT didn't calculate them, so one may still be lower.", "In our tests on crystals of molecules, so narrow a gap in r²SCAN+rVV10 was typically 25 to 40% narrower than HSE06's, which may itself be too narrow."]}, "run_times": {"this_property": ["HSE06 single point with band energies (24 atoms, 75 k-points, bands at 7 k-points): 36 s on 16 vCPUs (AMD EPYC).", "r²SCAN+rVV10 single point with independent-particle optics (24 atoms, 108 k-points, 152 bands, k·p interpolation between the k-points): 25 s on 16 vCPUs (AMD EPYC).", "r²SCAN+rVV10 single point with independent-particle optics (24 atoms, 108 k-points, 1 k-point for the optics, 32 empty bands): 12 s on 16 vCPUs (AMD EPYC).", "Together these used 19 vCPU-minutes."]}}